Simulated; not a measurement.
{"formula": "CaBi6V4O20", "space_group": "P-1", "property": "point defect", "of": {"defect": "F on O's site", "site": ["O", "2i", 0.2462, 0.1882, 0.7595]}, "method": {"name": "HSE06 supercell at one k-point, with the atoms held where r²SCAN left them after a search in PBEsol, and corrected for its size", "program": "VASP 6.6.1, with our DFT code for the band gap and the permittivities, and pydefect 0.10.1 for the correction"}, "notes": ["Only the nearest neighbours are listed, so longer bonds may be left out.", "In such a compound of Bi and V, HSE06's gap may be too wide as well as too narrow, and the levels' depths err with it.", "The remaining notes are on the crystal's structure and ground state.", "With spin–orbit coupling a gap in r²SCAN is usually too narrow, so it needn't be nearer the real one than the gap without."], "caution": "Some of these results are doubtful; see the notes after them.", "values": {"host_band_gap_eV": 3.98, "stable_charges": [1, 0], "transition_levels": [{"charges": "+1/0", "above_valence_band_eV": 2.56, "below_conduction_band_eV": 1.42}]}, "structure": {"cell": {"a": 7.069, "b": 7.882, "c": 9.441, "alpha": 106.35, "beta": 94.35, "gamma": 112.91}, "sites": [["Ca", "1a", 0, 0, 0], ["Bi", "2i", 0.1975, 0.7113, 0.6714], ["Bi", "2i", 0.3491, 0.1334, 0.5214], ["Bi", "2i", 0.4205, 0.7896, 0.0699], ["V", "2i", 0.0553, 0.2704, 0.7635], ["V", "2i", 0.3363, 0.3845, 0.2543], ["O", "2i", 0.0611, 0.8052, 0.4214], ["O", "2i", 0.0961, 0.2243, 0.2652], ["O", "2i", 0.1181, 0.8355, 0.1341], ["O", "2i", 0.1653, 0.5232, 0.8351], ["O", "2i", 0.2462, 0.1882, 0.7595], ["O", "2i", 0.3366, 0.9094, 0.8939], ["O", "2i", 0.3449, 0.2925, 0.0697], ["O", "2i", 0.3565, 0.6188, 0.3082], ["O", "2i", 0.4488, 0.9651, 0.6286], ["O", "2i", 0.4675, 0.6226, 0.6332]], "relaxed_in": "r²SCAN", "starting_structure": "a calculated one from the Materials Cloud three-dimensional crystals database, as copied in the data set Massive Atomic Diversity"}, "ground_state": {"method": "r²SCAN", "program": "our DFT code", "energy_above_hull_meV_per_atom": 0, "magnetic_order": "none"}, "notes_on_the_results": {"notes": ["Charges from +1 to −1 were calculated, in a supercell of 93 atoms whose images lie 10.5 Å apart. There, at one mean-value k-point, away from Γ, VASP relaxed eleven defect structures with PBEsol, and then, with r²SCAN, the best at each charge that the defect held. A relaxation stops, often at its first step in the second functional, once it is predicted to gain under 4 meV more in the first or 8 meV in the second, and that gain is counted. One that runs out of steps may have up to 50 meV left. The size correction (after Kumagai and Oba) uses a static permittivity of 23 to 79 by axis. Of three sites it is on the one that is lowest at a charge of +1, by 0.02 and 0.09 eV in PBEsol. Its other charges were started only there, and on another site its levels may differ. Of the ten sites that O has, only three were calculated.", "VASP then ran HSE06 on two of the defect's structures and on the perfect cell, with the atoms held. Those are the states that were stable in r²SCAN or might become so, and the hybrid hasn't tested any other charge. The valence-band top is the perfect cell's highest level, moved by r²SCAN's step from its k-point to the true top, and the gap of 4.0 eV is HSE06's by our DFT code. These values leave out spin–orbit coupling, which narrows the ground state's gap by 0.16 eV.", "As the Fermi level rises through the gap, the defect's charge goes from +1 to 0. (+1/0) lies 2.56 eV above the valence-band top and 1.42 eV below the conduction-band bottom. No negative state was found to be stable in the gap.", "Counting from the valence-band top, the study from r²SCAN's energies, in the same gap, has (+1/0) at 2.91 eV.", "At a charge of +1, it has 1 V at 1.81 Å, where O had 1 V at 1.71 Å. At a charge of 0, with one unpaired electron and 89% of the atoms' spin on one V, it has 1 V at 1.87 Å, where O had 1 V at 1.71 Å.", "At a charge of −1 the extra electrons spread widely from each of the search's usual starting structures that settled in PBEsol, whose conduction band lies too low. So three distorted starting structures were relaxed again at a k-point where that band lies 0.06 eV higher. None gave a settled structure with those electrons localised in the gap. A DX centre isn't ruled out.", "The remaining notes are on the crystal's structure and ground state.", "The ground state's band edges weren't searched for again with spin–orbit coupling, so its gap with that may be too wide.", "Without spin–orbit coupling, a wide gap in r²SCAN of an oxide of Bi is typically within about 10% of the measured edge of absorption."], "on_the_method": {"known_error": "Twenty donors' levels were 0.13 eV from measured ones on average, but the eight deeper than 0.1 eV were 0.3 off and the worst 1.2."}}, "run_times": {"this_property": ["Our DFT code, r²SCAN single point (31 atoms, 24 k-points): 11 s on 16 vCPUs (AMD EPYC).", "Our DFT code, HSE06 single point with band energies (31 atoms, 18 k-points, bands at 4 k-points): 3.7 min on 16 vCPUs (AMD EPYC).", "Our DFT code, r²SCAN single point with band energies (31 atoms, 48 k-points, bands at 4 k-points): 14 s on 16 vCPUs (AMD EPYC).", "Our DFT code, r²SCAN DFPT Γ-point phonons, permittivity and Born charges with their ground state (31 atoms, 24 k-points, further k-points of its own for the field's response): 2.0 min on 16 vCPUs (AMD EPYC).", "Our DFT code, r²SCAN DFPT Γ-point phonons with their ground state (31 atoms, 100 k-points): 6.3 min on 16 vCPUs (AMD EPYC).", "pydefect, finite-size charge corrections, 11 runs: 2 to 4 s each on 4 vCPUs (AMD EPYC), summing to 31 s.", "Its runs, timed or not, include those on the perfect crystal, and the semilocal search for the defect's structures."]}}